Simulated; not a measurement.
{"formula": "Sr2Zn3", "space_group": "Cmce", "property": "relaxed structure and formation energy", "method": {"name": "r²SCAN", "program": "dft", "known_error": "On alloys and other crystals with few anions or none in our tests, it missed measured formation enthalpies by 0.05 eV per atom and volumes by 1.5% on average. Its competing phases and elements may have used any of our builds. Put on one zero, their energies agreed within 0.13 meV per atom in nine of ten, but about one magnetic run in fifty ended in another state."}, "notes": ["A learned potential took the relaxation's first steps, and DFT finished it. No distortion of lower symmetry was looked for, except any that an order of spins or orbitals brings, so the crystal may be unstable against one.", "The hull is built from a list of measured and predicted phases of these elements, in the same method. Most of those were relaxed by a learned potential and then loosely by DFT, which in a few left the potential's cell as it was.", "The states at the Fermi level are averaged over about 0.1 eV.", "A label such as Zn1 counts that element's sites, in the structure's order.", "The formation energy is relative to fcc Sr (ferromagnetic in r²SCAN, unlike the real metal; the moments lower that metal by about 8 meV per Sr atom) and hcp Zn."], "values": {"formation_energy_eV_per_atom": -0.199, "energy_above_hull_meV_per_atom": 28, "cohesive_energy_eV_per_atom": 1.8, "band_gap_eV": 0.0, "states_at_fermi_level_per_eV_per_atom": 0.54, "unenhanced_sommerfeld_coefficient_mJ_per_K2_per_mol_of_atoms": 1.26, "density_g_per_cm3": 4.76, "volume_Å3_per_atom": 25.88, "magnetic_order": "none", "dimensions_of_bonding": 3, "is_polar": false, "nearest_neighbours_Å": {"Zn–Zn": 2.67, "Sr–Zn": 3.28}, "neighbours": {"Sr": "10 Zn at 3.28 to 3.82 Å and 5 Sr (2 at 3.76, 2 at 3.82 and 1 at 3.95 Å)", "Zn1": "4 Zn at 2.67 Å and 8 Sr (4 at 3.46, 2 at 3.74 and 2 at 3.82 Å) [icosahedron]", "Zn2": "4 Zn (2 at 2.67 and 2 at 2.84 Å) and 6 Sr (2 at 3.28, 2 at 3.36 and 2 at 3.37 Å)"}, "lowest_mixture_of_other_formulas": [{"formula": "SrZn2", "space_group": "Imma", "share_of_atoms": 0.6, "formation_energy_eV_per_atom": -0.246, "structure_is_from": "the Materials Project"}, {"formula": "SrZn", "space_group": "Pnma", "share_of_atoms": 0.4, "formation_energy_eV_per_atom": -0.201, "structure_is_from": "the Materials Project"}], "energy_above_that_mixture_meV_per_atom": 28}, "structure": {"cell": {"a": 5.685, "b": 10.893, "c": 8.36}, "sites": [["Sr", "8f", 0, 0.1651, 0.403], ["Zn", "4a", 0, 0, 0], ["Zn", "8e", 0.25, 0.42, 0.25]], "relaxed_in": "r²SCAN", "before_relaxation": {"source": "a calculated one from the Alexandria database", "space_group": "Cmce", "cell": {"a": 5.607, "b": 11.041, "c": 8.577}, "sites": [["Sr", "8f", 0, 0.1618, 0.4028], ["Zn", "4a", 0, 0, 0], ["Zn", "8e", 0.25, 0.4139, 0.25]]}}, "notes_on_the_results": {"notes": ["Another structure of this formula, one from Alexandria in space group Cmcm, lies 26 meV per atom below the crystal. That structure has a formation energy of −0.225 eV per atom and 27.7 Å³ per atom, and is listed with 10 atoms in its primitive cell. On its own mesh of k-points, that structure's gap is zero in r²SCAN.", "No lower state came from starting with parallel or opposed spins."]}, "run_times": {"relaxation_and_ground_state": ["The learned potential PET-MAD, first guess at the structure, which DFT may not use (10 atoms): 13 s on 4 vCPUs (AMD EPYC).", "r²SCAN single point, 8 runs (10 atoms): from 7 s (144 k-points, light settings) to 99 s (144 k-points, spin-polarised, light settings) on 4 vCPUs, summing to 4.7 min.", "r²SCAN single point, 3 runs (spin-polarised, light settings): from 15 s to 32 s (both of those: 20 atoms, 72 k-points) on 16 vCPUs (Intel Xeon), summing to 67 s.", "r²SCAN relaxation (10 atoms, 180 k-points, 6 steps): 17 s on 16 vCPUs (Intel Xeon).", "r²SCAN single point with band energies (10 atoms, 192 k-points, bands at 148 k-points): 21 s on 16 vCPUs (Intel Xeon).", "Together these used 48 vCPU-minutes."]}}